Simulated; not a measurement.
{"formula": "Co2VSe4", "space_group": "Cm", "property": "magnetic ground state among collinear orders", "method": {"name": "r²SCAN", "program": "dft", "known_error": "On metals of V to Ni other than oxides and halides in our tests, it told rightly whether a magnet has a net moment or is an antiferromagnet in 82 of 96, made strong magnets' net moments 14% too large on average, and gave moments to 13 of 22 that have no magnetic order. Its competing phases and elements may have used any of our builds. Put on one zero, their energies agreed within 0.13 meV per atom in nine of ten, but about one magnetic run in fifty ended in another state."}, "notes": ["The moments are spins alone, and a site's is that within a sphere whose radius is about 0.4 of its atom's shortest bond.", "A label such as Co1 counts that element's sites, in the structure's order.", "The polarisation is averaged over about 0.1 eV.", "Without a U, r²SCAN can turn an insulating sulfide or selenide with moments into a metal, as r²SCAN did GaV₄S₈ in our tests, though most such metals had no gap in HSE06 either.", "r²SCAN can give a metal moments that are too large, or that the real one lacks, and can choose the wrong order."], "caution": "Some of these results are doubtful; see the notes after them.", "values": {"magnetic_order": "ferromagnetic", "kind_of_order_is_decided_in_this_method": true, "net_moment_μB_per_formula_unit": 3.0, "magnetisation_T": 0.29, "site_moments_μB": {"Co1": 0.87, "Co2": 1.15, "V": 1.42, "Se1": -0.12, "Se2": -0.13, "Se3": -0.17, "Se4": -0.11}, "spin_polarisation_at_fermi_level_percent": 100, "whole_band_gap_of_the_insulating_spin_eV": 0.99, "list_of_orders": [{"order": "parallel spins", "energy_meV_per_magnetic_atom": 0}, {"order": "spins opposed in all of the Co2–V pairs at 2.75 Å, half of the Co1–V pairs at 3.01 Å, none of the Co1–Co2 pairs at 4.71 Å and all of the Co1–V pairs at 5.48 Å (1.1 to 1.5 μB on Co)", "energy_meV_per_magnetic_atom": 39}, {"order": "spins opposed in none of the Co2–V pairs at 2.75 Å, half of the Co1–V pairs at 3.01 Å, none of the Co1–Co2 pairs at 4.71 Å and none of the Co1–V pairs at 5.48 Å (1.3 μB on Co)", "energy_meV_per_magnetic_atom": 39}, {"order": "Co opposed to V (spins opposed in all of the Co2–V pairs at 2.75 Å, all of the Co1–V pairs at 3.01 Å, none of the Co1–Co2 pairs at 4.71 Å and all of the Co1–V pairs at 5.48 Å) (1.3 μB on Co and 1.1 μB on V)", "energy_meV_per_magnetic_atom": 53}]}, "structure": {"cell": {"a": 12.635, "b": 3.556, "c": 6.036, "beta": 117.18}, "sites": [["Co", "2a", 0, 0, 0], ["Co", "2a", 0.2731, 0, 0.3108], ["V", "2a", 0.5146, 0, 0.6116], ["Se", "2a", 0.1492, 0, 0.8658], ["Se", "2a", 0.3697, 0, 0.7602], ["Se", "2a", 0.626, 0, 0.3196], ["Se", "2a", 0.9003, 0, 0.278]], "relaxed_in": "r²SCAN", "starting_structure": "a calculated one from the Alexandria database"}, "ground_state": {"method": "r²SCAN", "program": "dft", "energy_above_hull_meV_per_atom": 56}, "notes_on_the_results": {"notes": ["By their coarse meshes of k-points, the list's energies can be several meV off.", "Another structure of this formula, one from the Materials Project in space group C2/m, lies 16 meV per atom below the crystal.", "This is the lowest state found from 30 collinear starts. The list's distances and energies, per Co or V atom, are from rougher runs with fewer k-points, on the structure relaxed from parallel spins. With the two compared states relaxed and with the full k-points, the best other state (spins opposed in none of the Co2–V pairs at 2.75 Å, half of Co1–V at 3.01 Å, none of Co1–Co2 at 4.71 Å and none of Co1–V at 5.48 Å) lies 29 meV per Co or V atom higher. The list leaves out further states, from +42 up.", "The best other state, which lay at +39 meV per Co or V atom in the rougher runs, has relaxed into a structure that differs from the ground state's by a strain of up to 1.7% and shifts of up to 0.10 Å. A start with parallel spins that is relaxed from there reaches no clearly lower form.", "It is a half-metal, with its gap in the minority spin."]}}